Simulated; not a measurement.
{"title": "On β-ZrF₄(100), HCl hands one Cl to one Zr atom, and leaves with one of the surface's halogen atoms", "sort": "barrier of a ligand exchange", "process": "A model of a step in thermal atomic layer etching. Materials and reagents are varied systematically, so this pair needn't be a known or workable etch.", "equation": "F* + HCl → Cl* + HF", "notation": "A star marks what is bound to the surface. Each gas is the one written molecule, though some would condense or form dimers, as those of Al and Ga do strongly.", "surface": "β-ZrF₄(100). The reacting atom is one of the top Zr atoms, chosen for its low coordination. It starts with 6 F as neighbours, of which 1 F is terminal. Only paths that hand the ligand to that atom were searched.", "series": [{"series": "On fluorides and fluorinated surfaces, HCl hands one Cl to a metal atom, and leaves with one of the surface's halogen atoms", "what_changes": "the surface", "here": "β-ZrF₄(100)"}, {"series": "On surfaces of ZrF₄, HCl hands one Cl to a metal atom, and leaves with one of the surface's halogen atoms", "what_changes": "the face or the site", "here": "β-ZrF₄(100)"}, {"series": "On β-ZrF₄(100), a reagent hands one Cl to one Zr atom, and leaves with one of the surface's halogen atoms", "what_changes": "the reagent", "here": "HCl"}, {"series": "On β-ZrF₄(100), HL hands one L to one Zr atom, and leaves with one of the surface's halogen atoms", "what_changes": "the ligand L", "here": "Cl"}], "method": {"slab": "The slab was cut from the crystal, at r²SCAN+rVV10's lattice, as a stoichiometric and nonpolar one whose ending the learned potential PET-MAD chose. Both its sides were relaxed in r²SCAN+rVV10 before its lowest atoms were held. For this record DFT relaxed all but the 54 held atoms of the slab's 160 (Zr₃₂F₁₂₈), in a periodic cell of 12.59 by 12.59 Å at 75° (1.54 nm²) that is 30 Å high.", "dft": "Plane-wave PAW DFT, with a cutoff of 570 eV (around which the plane waves fade out), the Γ point alone, Gaussian smearing of 0.02 eV and a dipole correction. Each gas is one molecule in a box, at the same cutoff. Structures were converged on r²SCAN+rVV10's own forces, to 0.03 eV/Å unless a doubt says otherwise, by our optimiser, in which a learned potential only chooses the next point. Each energy is then a single point with a search for lower electronic states, magnetic ones included. The values in HSE06-D3(BJ), rev-vdW-DF2, RPBE and ωB97M-V are such single points on r²SCAN+rVV10's structures, and not those methods' own minima or saddles. RPBE has no dispersion term, so can put a state that dispersion binds, as it does a large adsorbed molecule, far too high.", "search": "Paths were searched with the potential PET-MAD (PET-MAD-S 1.6, learned from r²SCAN without spin), with D3(BJ) added. From 15 choices of reacting atoms it relaxed 233 poses with the bonds half made, tried to climb from 37 of them to saddles, and drove the bonds from 20 other starts, and found 32 paths, repeats included. The choices were of these sorts: H goes to a terminal F of the same Zr atom; H goes to a terminal F that isn't bonded to that Zr atom; H goes to a bridging F of the same Zr atom; H goes to a bridging F that isn't bonded to that Zr atom. 4 of the lowest paths were then tried in DFT. The record gives one that runs downhill from the gas if there is one, and otherwise the lowest, preferring those without side reactions. Each saddle has a negative curvature in DFT, and was followed down on both sides. A lower path, or another reaction altogether, may exist. Any barrier between the gas and the path's start wasn't searched for in DFT. Where a path's products lie above its saddle, it was ranked mostly by their energy in the potential. The potential also searched for deeper bound states, from about 30 starts in which the ligand had already passed. In r²SCAN+rVV10, none had a rise to the products over 0.1 eV above the path's largest.", "zero_point_terms": "They are harmonic, from the vibrations of 9 atoms at and around the reacting bonds, with all the others held.", "warnings": "The optimiser's points go through the program's interface for dynamics, which can warn of a trajectory's energy whenever the search jumps to an unrelated structure. A real change of electronic state at a given structure shows against its single point, and is then listed as a doubt."}, "known_errors": ["This sort missed our check against the temperatures at which chlorosilanes begin to exchange Cl for F on fluoride powders, which tests only an order. Over 14 cases, the path's highest point over the free reagent in r²SCAN+rVV10 put 16 of 22 like pairs (73%) in the measured order, where the mark was 75% and chance gives 50%. No other reagent or sort of surface was tested. Si(CH₃)₄, which doesn't react, lay above SiCl₄ on 5 of the 5 fluorides that have both values, where the mark was 5 of 6. No single step's measured barrier was found.", "A search with twice the effort and another seed led DFT to a highest saddle or a product over 0.1 eV lower in 8 of 28 repeated cases (by up to 1.19 eV), and to another sort of outcome in 3. On bare oxides alone, it found a lower one in 4 of 7. A finer k-mesh changed 14 cases' energies by 0.003 eV on average (0.4% of their mean size), and by at most 0.01.", "Molecules and crystals passed our check of the changes between like cases, against measured or tabulated enthalpies, which include the vibrations that these energies lack. r²SCAN+rVV10's mean errors, with their shares of the enthalpies' mean size, were 0.17 eV (5%) for 19 sublimations of halides, 0.10 eV (9%) for 13 gaseous dimers and adducts, 0.31 eV (33%) for 9 gas reactions that each exchange two to four F for Cl (half of it from InF₃ alone) and 0.33 eV (35%) for 4 reactions that form gaseous acetylacetonates. In the first two groups its values mostly lie above the enthalpies. On r²SCAN+rVV10's structures the four shares were 4, 8, 50 and 52% in HSE06-D3(BJ); 11, 10, 39 and 46% in rev-vdW-DF2; 43, 42, 41 and 53% in RPBE; 4, 5, 35 and 24% in ωB97M-V.", "Energies are electronic ones, extrapolated to no smearing, with no zero-point, thermal or entropy terms and no spin–orbit coupling. They hold for this slab and coverage, and the slab's size wasn't varied for this case."], "doubts": ["Some of these results are doubtful; see the notes after them."], "reacting_bonds": {"site_and_mechanism": "H goes to a terminal F of the same Zr atom", "bonds_to_form": ["Cl162–Zr25", "H161–F143"], "bonds_to_break": ["H161–Cl162"], "bonds_free_to_break_or_stay": ["F143–Zr25"]}, "outcome": "One saddle was found on the path. The step's largest rise is from the adsorbed complex to the products apart.", "values": [{"quantity": "barrier", "definition": "The energy of the saddle less that of the adsorbed complex. The path itself starts 0.05 eV above the latter, and no barrier between those two was calculated.", "eV": {"r²SCAN+rVV10": 0.57, "HSE06-D3(BJ)": 0.6, "rev-vdW-DF2": 0.52, "RPBE": 0.34, "ωB97M-V": 0.68}, "agreement": "The slab's 4 methods with dispersion span 0.16 eV, or 28% of r²SCAN+rVV10's value.", "zero_point_term_to_add_eV": {"r²SCAN+rVV10": -0.06}}, {"quantity": "saddle's energy from the gas", "definition": "The energy of the saddle less that of the reactants apart. It's negative where the saddle lies below the gas's level.", "eV": {"r²SCAN+rVV10": -0.09, "HSE06-D3(BJ)": 0.04, "rev-vdW-DF2": 0.04, "RPBE": 0.53, "ωB97M-V": 0.08}, "agreement": "The slab's 4 methods with dispersion disagree on the sign, and span 0.17 eV. RPBE, without dispersion, has the opposite sign to r²SCAN+rVV10.", "zero_point_term_to_add_eV": {"r²SCAN+rVV10": 0.02}}, {"quantity": "reverse barrier", "definition": "The energy of the saddle less that of the path's end.", "eV": {"r²SCAN+rVV10": 0.2, "HSE06-D3(BJ)": 0.24, "rev-vdW-DF2": 0.13, "RPBE": 0.09, "ωB97M-V": 0.28}, "agreement": "The slab's 4 methods with dispersion span 0.15 eV, or 75% of r²SCAN+rVV10's value.", "zero_point_term_to_add_eV": {"r²SCAN+rVV10": -0.1}}, {"quantity": "largest rise", "definition": "Each method's own largest rise from one state to a later one, between the reactants and the products, among the states that it calculated. In r²SCAN+rVV10 it's from the adsorbed complex to the products apart.", "eV": {"r²SCAN+rVV10": 0.92, "HSE06-D3(BJ)": 0.73, "rev-vdW-DF2": 0.76, "RPBE": 0.53, "ωB97M-V": 0.87}, "agreement": "The slab's 4 methods with dispersion span 0.19 eV, or 21% of r²SCAN+rVV10's value.", "zero_point_term_to_add_eV": {"r²SCAN+rVV10": -0.03}}, {"quantity": "adsorption energy", "definition": "The energy of the adsorbed complex less that of the reactants apart. It's negative where the gas binds, before it reacts. Only places near the reacting sites were searched.", "eV": {"r²SCAN+rVV10": -0.66, "HSE06-D3(BJ)": -0.56, "rev-vdW-DF2": -0.48, "RPBE": 0.2, "ωB97M-V": -0.6}, "agreement": "The slab's 4 methods with dispersion agree on the sign, and span 0.18 eV, or 27% of r²SCAN+rVV10's value. RPBE, without dispersion, has the opposite sign to r²SCAN+rVV10.", "zero_point_term_to_add_eV": {"r²SCAN+rVV10": 0.08}}, {"quantity": "reaction energy", "definition": "The energy of the products apart less that of the reactants apart. It's negative where the step releases energy. The surface after was relaxed from this path's end, and may not be in its lowest form.", "eV": {"r²SCAN+rVV10": 0.25, "HSE06-D3(BJ)": 0.18, "rev-vdW-DF2": 0.27, "RPBE": 0.39, "ωB97M-V": 0.27}, "agreement": "The slab's 4 methods with dispersion agree on the sign, and span 0.09 eV, or 36% of r²SCAN+rVV10's value. RPBE, without dispersion, has the same sign as r²SCAN+rVV10.", "zero_point_term_to_add_eV": {"r²SCAN+rVV10": 0.05}}, {"quantity": "reaction energy before anything leaves", "definition": "The energy of the path's end less that of the reactants apart.", "eV": {"r²SCAN+rVV10": -0.29, "HSE06-D3(BJ)": -0.2, "rev-vdW-DF2": -0.09, "RPBE": 0.45, "ωB97M-V": -0.2}, "agreement": "The slab's 4 methods with dispersion agree on the sign, and span 0.20 eV, or 69% of r²SCAN+rVV10's value. RPBE, without dispersion, has the opposite sign to r²SCAN+rVV10.", "zero_point_term_to_add_eV": {"r²SCAN+rVV10": 0.12}}, {"quantity": "desorption energy of what leaves", "definition": "The energy of the products apart less that of the path's end. It includes the surface's relaxation afterwards, and no barrier to it was searched for.", "eV": {"r²SCAN+rVV10": 0.54, "HSE06-D3(BJ)": 0.38, "rev-vdW-DF2": 0.36, "RPBE": -0.06, "ωB97M-V": 0.47}, "agreement": "The slab's 4 methods with dispersion agree on the sign, and span 0.18 eV, or 33% of r²SCAN+rVV10's value. RPBE, without dispersion, has the opposite sign to r²SCAN+rVV10.", "zero_point_term_to_add_eV": {"r²SCAN+rVV10": -0.07}}], "rate_constants": {"about": "log₁₀ of rates in s⁻¹ over one saddle at one site, by harmonic transition-state theory. Each takes its method's energies, and r²SCAN+rVV10's quantum vibrations of the atoms that the zero-point terms cover, with those under 50 cm⁻¹ raised to that. The spread is that of the methods with dispersion. It isn't the whole error, since tunnelling, other paths, anharmonic motion and the other atoms' entropy are left out. None is given where a barrier is too low for the theory, or from a molecule that the method binds by under 3kT. They haven't been checked against measurements, and aren't rates of growth or etching.", "tables": [{"of": "From the gas over the saddle. It's for a free site and an ideal gas at 1 Torr, and holds while adsorbed molecules mostly desorb again. None is given where they would mostly fill the site. The products lie above this saddle, so the whole step can be far slower.", "rates": [{"celsius": 150, "log10_per_second": {"r²SCAN+rVV10": 3.3, "HSE06-D3(BJ)": 1.7, "rev-vdW-DF2": 1.7, "RPBE": -4.2, "ωB97M-V": 1.2}, "spread_in_decades": 2.1}, {"celsius": 250, "log10_per_second": {"r²SCAN+rVV10": 3.1, "HSE06-D3(BJ)": 1.8, "rev-vdW-DF2": 1.8, "RPBE": -3.0, "ωB97M-V": 1.4}, "spread_in_decades": 1.7}, {"celsius": 350, "log10_per_second": {"r²SCAN+rVV10": 2.9, "HSE06-D3(BJ)": 1.9, "rev-vdW-DF2": 1.9, "RPBE": -2.1, "ωB97M-V": 1.6}, "spread_in_decades": 1.3}]}, {"of": "From the adsorbed complex over the saddle. The molecule can desorb instead, so this doesn't rank gases by how readily they react. The products lie above this saddle, so the whole step can be far slower.", "rates": [{"celsius": 150, "log10_per_second": {"r²SCAN+rVV10": 6.5, "HSE06-D3(BJ)": 6.2, "rev-vdW-DF2": 7.1, "RPBE": null, "ωB97M-V": 5.2}, "spread_in_decades": 1.9}, {"celsius": 250, "log10_per_second": {"r²SCAN+rVV10": 7.7, "HSE06-D3(BJ)": 7.4, "rev-vdW-DF2": 8.1, "RPBE": null, "ωB97M-V": 6.7}, "spread_in_decades": 1.4}, {"celsius": 350, "log10_per_second": {"r²SCAN+rVV10": 8.5, "HSE06-D3(BJ)": 8.3, "rev-vdW-DF2": 8.9, "RPBE": null, "ωB97M-V": 7.6}, "spread_in_decades": 1.3}]}, {"of": "Backwards from the path's end over the saddle. The molecule can desorb instead, so this doesn't rank gases by how readily they react.", "rates": [{"celsius": 150, "log10_per_second": {"r²SCAN+rVV10": 11.4, "HSE06-D3(BJ)": 10.9, "rev-vdW-DF2": null, "RPBE": null, "ωB97M-V": 10.4}}, {"celsius": 250, "log10_per_second": {"r²SCAN+rVV10": 11.7, "HSE06-D3(BJ)": 11.2, "rev-vdW-DF2": null, "RPBE": null, "ωB97M-V": 10.8}}, {"celsius": 350, "log10_per_second": {"r²SCAN+rVV10": 11.8, "HSE06-D3(BJ)": 11.4, "rev-vdW-DF2": null, "RPBE": null, "ωB97M-V": 11.1}}]}]}, "notes": ["In the potential, 5 of the 32 paths that were found reached the product with no saddle."], "states": {"about": "All of these are r²SCAN+rVV10's, unless a key names another method. An atom's number is its place in the cell, and a bonded neighbour is any atom within about 1.3 times the sum of the covalent radii, which at a saddle can be a mere contact. Energies count from the surface before the step, with any arriving gas far away. An imaginary wavenumber is from DFT's curvature along a direction that the optimiser's model gave, so its size is a lower limit. Stiff vibrations are the harmonic ones above 1300 cm⁻¹, of the atoms around the reacting bonds alone. A slab's gap and edges are those of the whole thin slab at its k-points, surface states and underside included, so they aren't the material's own. Where a molecule has no bound empty level, its LUMO is a state of its box. The dipole is the whole cell's, and is positive where its positive end is on top.", "in_order": [{"state": "the surface before the step", "is": "a minimum", "lengths_Å": {"F143–Zr25": 1.88}, "bonded_neighbours_Å": {"Zr25": "F143 1.88, F133 2.02, F110 2.03, F119 2.04, F124 2.05, F116 2.12", "F143": "Zr25 1.88"}, "bader_charges_e": {"Zr25": 2.88, "F143": -0.65}, "gap_eV": {"r²SCAN+rVV10": 5.56, "HSE06-D3(BJ)": 7.06}, "band_edges_from_the_vacuum_eV": {"r²SCAN+rVV10": {"highest_filled": -10.82, "lowest_empty": -5.26}, "HSE06-D3(BJ)": {"highest_filled": -11.98, "lowest_empty": -4.92}}, "dipole_e_Å": 0.01}, {"state": "the arriving gas", "is": "a molecule of HCl", "lengths_Å": {"H161–Cl162": 1.28}, "stiff_vibrations_per_cm": [2969], "bonded_neighbours_Å": {"H161": "Cl162 1.28", "Cl162": "H161 1.28"}, "bader_charges_e": {"H161": 0.29, "Cl162": -0.29}, "homo_lumo_gap_eV": {"r²SCAN+rVV10": 7.77, "HSE06-D3(BJ)": 8.29}}, {"state": "the adsorbed complex", "is": "a minimum off the path, the lowest that was found with the gas whole, which may lie at another site", "energy_eV": -0.66, "lengths_Å": {"H161–Cl162": 1.33, "Cl162–Zr25": 2.82, "H161–F144": 1.61}, "stiff_vibrations_per_cm": [2345], "bonded_neighbours_Å": {"Zr25": "F143 1.88, F133 2.06, F119 2.06, F110 2.07, F124 2.08, F116 2.11, Cl162 2.82", "F144": "Zr24 1.95", "H161": "Cl162 1.33", "Cl162": "H161 1.33, Zr25 2.82"}, "bader_charges_e": {"Zr25": 2.87, "F144": -0.7, "H161": 0.44, "Cl162": -0.39, "sum over the atoms from the gas": 0.05}, "gap_eV": {"r²SCAN+rVV10": 4.97, "HSE06-D3(BJ)": 6.08}, "dipole_e_Å": 0.15}, {"state": "the path's start", "is": "a minimum", "energy_eV": -0.62, "lengths_Å": {"Cl162–Zr25": 2.9, "H161–F143": 4.01, "H161–Cl162": 1.31, "F143–Zr25": 1.88}}, {"state": "the saddle", "is": "a saddle", "energy_eV": -0.09, "lengths_Å": {"Cl162–Zr25": 2.64, "H161–F143": 1.29, "H161–Cl162": 1.45, "F143–Zr25": 2.07}, "angles_deg": {"H161–Cl162–Zr25": 64, "F143–Zr25–Cl162": 66, "Cl162–H161–F143": 144, "Zr25–F143–H161": 87}, "imaginary_wavenumber_per_cm": 378, "stiff_vibrations_per_cm": [1501], "bonded_neighbours_Å": {"Zr25": "F119 2.03, F110 2.03, F133 2.04, F124 2.07, F143 2.07, F116 2.08, Cl162 2.64", "F143": "Zr25 2.07", "H161": "Cl162 1.45", "Cl162": "H161 1.45, Zr25 2.64"}, "bader_charges_e": {"Zr25": 2.87, "F143": -0.7, "H161": 0.54, "Cl162": -0.49}, "gap_eV": {"r²SCAN+rVV10": 4.56, "HSE06-D3(BJ)": 5.68}, "dipole_e_Å": 0.2}, {"state": "the path's end", "is": "a minimum", "energy_eV": -0.29, "lengths_Å": {"Cl162–Zr25": 2.42, "H161–F143": 0.96, "H161–Cl162": 2.09, "F143–Zr25": 2.35}, "stiff_vibrations_per_cm": [3423], "bonded_neighbours_Å": {"Zr25": "F119 2.02, F110 2.03, F133 2.04, F116 2.08, F124 2.08, F143 2.35, Cl162 2.42", "F143": "H161 0.96, Zr25 2.35", "H161": "F143 0.96", "Cl162": "Zr25 2.42"}, "bader_charges_e": {"Zr25": 2.83, "F143": -0.75, "H161": 0.74, "Cl162": -0.6}, "gap_eV": {"r²SCAN+rVV10": 4.1, "HSE06-D3(BJ)": 5.15}, "dipole_e_Å": 0.14}, {"state": "the surface after the step", "is": "a minimum", "lengths_Å": {"Cl162–Zr25": 2.32}, "bonded_neighbours_Å": {"Zr25": "F133 2.01, F110 2.03, F119 2.04, F124 2.05, F116 2.12, Cl162 2.32", "Cl162": "Zr25 2.32"}, "bader_charges_e": {"Zr25": 2.79, "Cl162": -0.56}, "gap_eV": {"r²SCAN+rVV10": 4.13, "HSE06-D3(BJ)": 5.16}, "band_edges_from_the_vacuum_eV": {"r²SCAN+rVV10": {"highest_filled": -9.34, "lowest_empty": -5.21}, "HSE06-D3(BJ)": {"highest_filled": -10.03, "lowest_empty": -4.87}}, "dipole_e_Å": 0.05}, {"state": "the leaving gas", "is": "a molecule of HF", "lengths_Å": {"H161–F143": 0.92}, "stiff_vibrations_per_cm": [4093], "bonded_neighbours_Å": {"F143": "H161 0.92", "H161": "F143 0.92"}, "bader_charges_e": {"F143": -0.72, "H161": 0.72}, "homo_lumo_gap_eV": {"r²SCAN+rVV10": 9.74, "HSE06-D3(BJ)": 10.74}}]}, "structures": {"about": "Positions in Å of the reacting groups and the atoms that hold them, with the vacuum along +z. The minima and saddles are r²SCAN+rVV10's. The slab is periodic in its plane, so two bonded atoms may be printed a cell apart.", "the path's start": "Zr25 15.21 11.88 17.93; F110 17.06 11.02 18.21; F116 16.03 12.88 16.27; F119 13.28 11.65 17.23; F124 15.27 10.35 16.52; F133 14.35 13.72 18.23; F143 14.70 11.14 19.58; H161 18.12 13.22 19.38; Cl162 16.90 13.71 19.41", "the saddle": "Zr25 15.16 11.80 17.90; F110 17.06 11.15 18.22; F116 16.00 12.86 16.33; F119 13.25 11.85 17.23; F124 15.23 10.47 16.32; F133 14.73 13.74 18.34; F143 14.51 10.02 18.74; H161 14.67 10.58 19.89; Cl162 15.05 11.81 20.54", "the path's end": "Zr25 15.16 11.82 17.93; F110 17.05 11.11 18.19; F116 16.04 12.89 16.37; F119 13.24 11.73 17.32; F124 15.23 10.46 16.34; F133 14.65 13.76 18.26; F143 14.52 9.67 18.64; H161 14.58 9.86 19.57; Cl162 15.01 11.76 20.34"}, "notes_on_the_results": {"doubts": ["One of the potential's lowest adsorbed complexes reacted as DFT relaxed it, by this step or another, so there may be a way with no barrier."]}, "run_times": ["search for a molecule's low forms with the learned potential OrbMol-v2, 2 runs (2 atoms): 9 to 16 s each on 8 vCPUs (AMD EPYC).", "search for the step's paths with the learned potential PET-MAD and D3(BJ) (162 atoms): 5,178 s on 16 vCPUs (Intel Xeon).", "r²SCAN+rVV10 relaxation, with the learned potential PET-MAD choosing the steps, 12 runs (160 to 162 atoms): 44 to 254 s each on 16 vCPUs (AMD EPYC, Intel Xeon).", "r²SCAN+rVV10 single point, with a search for lower electronic states, 15 runs (160 to 162 atoms): 111 to 370 s each on 16 vCPUs (AMD EPYC, Intel Xeon).", "r²SCAN+rVV10 relaxation of a molecule in the DFT code, with the learned potential PET-MAD choosing the steps, 3 runs (2 atoms): 9 to 15 s each on 8 vCPUs (AMD EPYC).", "r²SCAN+rVV10 single point of a molecule in the DFT code, with a search for lower electronic states, 5 runs (2 atoms): 14 to 37 s each on 8 vCPUs (AMD EPYC).", "r²SCAN+rVV10 search for saddles and their ends in the DFT code, with the learned potential PET-MAD choosing the steps (162 atoms): 6,631 s on 16 vCPUs (Intel Xeon).", "rev-vdW-DF2 single point of a molecule in the DFT code, with a search for lower electronic states, 4 runs (2 atoms): 14 to 21 s each on 8 vCPUs (AMD EPYC).", "RPBE single point of a molecule in the DFT code, with a search for lower electronic states, 4 runs (2 atoms): 8 to 9 s each on 8 vCPUs (AMD EPYC).", "HSE06-D3(BJ) single point of a molecule in the DFT code, with a search for lower electronic states, 4 runs (2 atoms): 13 to 19 s each on 8 vCPUs (AMD EPYC).", "ωB97M-V single point of a molecule in the DFT code, with a search for lower electronic states, 4 runs (2 atoms): 36 to 66 s each on 8 vCPUs (AMD EPYC).", "rev-vdW-DF2 single point, with a search for lower electronic states, 3 runs (160 atoms): 52 to 59 s each on 16 vCPUs (AMD EPYC).", "RPBE single point, with a search for lower electronic states, 3 runs (160 atoms): 42 to 49 s each on 16 vCPUs (AMD EPYC).", "HSE06-D3(BJ) single point, with a search for lower electronic states, 3 runs (160 atoms): 20 to 23 s each on one H200.", "ωB97M-V single point, with a search for lower electronic states, 3 runs (160 atoms): 55 to 68 s each on one H200.", "rev-vdW-DF2 single points on 4 structures in the DFT code, with a search for lower electronic states (162 atoms): 596 s on 16 vCPUs (Intel Xeon).", "RPBE single points on 4 structures in the DFT code, with a search for lower electronic states (162 atoms): 424 s on 16 vCPUs (Intel Xeon).", "HSE06-D3(BJ) single points on 4 structures in the DFT code, with a search for lower electronic states (162 atoms): 7,105 s on 16 vCPUs (Intel Xeon).", "a run of the DFT code that needed more memory (162 atoms): 7,033 s on 16 vCPUs (Intel Xeon).", "ωB97M-V single points on 4 structures in the DFT code, with a search for lower electronic states (162 atoms): 298 s on one H100.", "r²SCAN+rVV10 force constants by finite differences in the DFT code, 5 runs (160 to 162 atoms): 465 to 2,202 s each on 16 vCPUs (AMD EPYC, Intel Xeon).", "r²SCAN+rVV10 force constants by finite differences in the DFT code, 2 runs (2 atoms): 25 to 41 s each on 8 vCPUs (AMD EPYC).", "search for bound states with the learned potential PET-MAD and D3(BJ) (162 atoms): 488 s on 16 vCPUs (AMD EPYC).", "search for low forms with the learned potential PET-MAD and D3(BJ) (160 atoms): 1,865 s on 16 vCPUs (Intel Xeon).", "r²SCAN+rVV10 relaxation of a molecule in the DFT code, with the learned potential OrbMol-v2 choosing the steps, 2 runs (2 atoms): 12 to 13 s each on 16 vCPUs (AMD EPYC)."]}